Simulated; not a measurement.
{"formula": "C34H28Cl4Cu2N2O8", "space_group": "P-1", "property": "band gap", "method": {"name": "HSE06, without phonons or spin–orbit coupling", "program": "dft", "known_error": "In our tests on nine magnetic oxides of copper, HSE06's gap was always wider than the measured one, by 1.4 eV on average."}, "notes": ["Excitations within a partly filled d shell can absorb light far below this gap.", "Coordinates of k are in the reciprocal axes of the conventional cell.", "The remaining notes are on the crystal's structure and ground state.", "r²SCAN binds monovalent Cu in oxides too weakly against divalent Cu and the metal, by about 0.1 eV for each Cu atom in our test against measurement. So it makes Cu₂O unstable against CuO and Cu, though the real one is stable.", "r²SCAN+rVV10 can choose the wrong magnetic order, or give one to a crystal that really has none."], "structure": {"cell": {"a": 9.615, "b": 9.602, "c": 10.558, "alpha": 91.33, "beta": 82.88, "gamma": 60.21}, "sites": [["N", "2i", 0.146, 0.4972, 0.4913], ["H", "2i", 0.0449, 0.7792, 0.7231], ["H", "2i", 0.051, 0.6821, 0.3748], ["H", "2i", 0.0605, 0.9733, 0.389], ["H", "2i", 0.0658, 0.6504, 0.113], ["H", "2i", 0.1336, 0.3329, 0.2096], ["H", "2i", 0.1566, 0.0849, 0.9685], ["H", "2i", 0.1549, 0.5866, 0.8775], ["H", "2i", 0.2155, 0.3139, 0.6104], ["H", "2i", 0.2062, 0.7448, 0.2436], ["H", "2i", 0.3703, 0.9786, 0.9056], ["H", "2i", 0.4076, 0.2102, 0.2724], ["H", "2i", 0.4352, 0.7712, 0.1408], ["H", "2i", 0.4652, 0.3104, 0.0924], ["H", "2i", 0.5129, 0.9602, 0.3818], ["Cu", "2i", 0.3726, 0.4951, 0.4906], ["C", "2i", 0.0281, 0.6, 0.4302], ["C", "2i", 0.0785, 0.1621, 0.2969], ["C", "2i", 0.1184, 0.3972, 0.5615], ["C", "2i", 0.1367, 1.0243, 0.3614], ["C", "2i", 0.1782, 0.2257, 0.2607], ["C", "2i", 0.1653, 0.664, 0.0676], ["C", "2i", 0.2154, 0.6269, 0.9363], ["C", "2i", 0.2504, 0.0734, 0.893], ["C", "2i", 0.2436, 0.7171, 0.1409], ["C", "2i", 0.2948, 0.9489, 0.3894], ["C", "2i", 0.3336, 0.1551, 0.2933], ["C", "2i", 0.3483, 0.637, 0.8783], ["C", "2i", 0.365, 0.7899, 0.4435], ["C", "2i", 0.3738, 0.7306, 0.0832], ["C", "2i", 0.3918, 0.0169, 0.3572], ["C", "2i", 0.407, 0.5875, 0.7386], ["C", "2i", 0.4283, 0.6876, 0.9525], ["O", "2i", 0.2797, 0.7227, 0.4544], ["O", "2i", 0.3179, 0.5599, 0.6759], ["O", "2i", 0.4589, 0.4252, 0.3073], ["O", "2i", 0.4928, 0.2698, 0.5301], ["Cl", "2i", 0.209, 0.0243, 0.7441], ["Cl", "2i", 0.2511, 0.2584, 0.8972]], "relaxed_in": "r²SCAN+rVV10", "starting_structure": "a measured one from the Crystallography Open Database"}, "values": {"band_gap_eV": 4.01, "gap_type": "direct", "valence_top_at": "zone-boundary point k = (0, 0.5, 0)", "conduction_bottom_at": "zone-boundary point k = (0, 0.5, 0)", "least_direct_gap_eV": 4.01, "sizes_of_the_largest_moments_within_atomic_spheres_μB": {"Cu": 0.76}}, "ground_state": {"method": "r²SCAN+rVV10", "program": "dft", "energy_above_hull_meV_per_atom": 253, "band_gap_eV": 1.39, "magnetic_order": "antiferromagnetic"}, "notes_on_the_results": {"notes": ["The valence bands are as high at the zone-boundary point k = (0.5, 0, 0.5), to within 0.01 eV.", "The remaining notes are on the crystal's structure and ground state.", "Its volume ends 9% smaller than in the measured structure from which it began. The calculation leaves out thermal and zero-point expansion."]}, "run_times": {"this_property": ["HSE06 single point with band energies (78 atoms, 12 k-points, bands at 6 k-points, spin-polarised): 2.0 min on 32 vCPUs (AMD EPYC)."]}}